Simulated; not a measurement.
{"fragment": "RhF6", "formula": "RhF6", "covered_by": "O*, 10 in the cell, or 9.9 a nm²", "face": "Rh(111)", "about": "Part of a network of reactions for the thermal atomic layer deposition of Rh on itself. The slab was cut from the crystal at rev-vdW-DF2's lattice (a = 3.811 Å), and is 6.6 Å thick, with its lowest 50% of atoms held. In rev-vdW-DF2's tests of this slab with Cl, CO and an adatom, a finer k-mesh than the energies' moved an energy of adsorption by up to 0.01 eV (0.6%), a wider cell (where the site was the same) by 0.04 eV (2.1%), and more held layers by 0.06 eV (3.0%), where the percentages are of those energies' mean size. The clean slab has no moment in rev-vdW-DF2, but r²SCAN+rVV10 has a magnetic state that is 3 meV an atom lower, which isn't used.", "method": "Plane-wave PAW DFT in our DFT code. rev-vdW-DF2 made the structures and vibrations, from starts that learned potentials proposed, and r²SCAN+rVV10, optB88-vdW and RPBE are single points on those structures. optB88-vdW is close kin to rev-vdW-DF2, so their agreement shows little. RPBE has no dispersion, so it binds large fragments too weakly, to the slab and to each other. A star marks what is adsorbed. Energies are electronic, with no zero-point energy unless they say so. PET-MAD ran with D3 dispersion. The slab is Rh64, with its lowest 32 atoms held, in a cell of 1.01 nm² by 25 Å, with a dipole correction. Its k-mesh is 2×2 shifted for structures and 3×3 shifted for energies, which are extrapolated from a Gaussian smearing of 0.2 eV. Each energy had a search for lower electronic states. rev-vdW-DF2's also tested for a magnet, and the other methods have spin only where it found one. In a bond or a structure the slab's atoms are marked (s) and the layer's (l), and z is from the slab's highest atom under the layer alone. Atoms count as bonded within 1.22 times the sum of their covalent radii plus 0.1 Å, and hollows of different stacking aren't told apart. Wavenumbers are with the slab held still, so by the reduced mass the stretch of a bond to one of its atoms is too low, by up to about half where that atom is much the lighter. The layer is held still too, so the stretch of a heavy atom's bond to one of its light atoms can be several times too low. The layer's copies are spectators, and whatever the equation names is added to them. Every structure has that same count, which stay whole on the slab but are arranged anew, and its energy is taken against the layer alone, as its own search arranged it, which needn't be the lowest way. What is added can squeeze the spectators into the rest of a small cell, which can cost more than on a wide face at this coverage. Only a metal atom that is added, bare or in a complex, may bond to spectators, and not if one of its ligands is their like. Any other bond to one counts as another species, and so as another step. Whether such a layer would form, or last at a process's temperature, isn't tested here.", "the_layer_alone_in_rev-vdW-DF2": {"copies_by_their_bonds": {"O to 3 Rh": 10}}, "known_errors": ["Against 9 binding energies of H, O and small molecules on Ru, Rh and Ir, derived from measurements, the mean absolute error was 0.33 eV (29% of the mean size) in rev-vdW-DF2, 0.49 (43%) in r²SCAN+rVV10, 0.33 (29%) in optB88-vdW and 0.29 (25%) in RPBE. In rev-vdW-DF2, all of them were too strong. RPBE's error is mostly that of NH₃ and two alkanes, which it binds too weakly or not at all. In rev-vdW-DF2, 7 differences between them of over 0.2 eV (0.61 on average) were 25% off, and 100% had the right sign. So rev-vdW-DF2 missed our pass mark (0.2 eV and 25%, with differences under 50% off and 85% right in sign). Trends between faces are barely tested. No measured case had a halogen, a precursor or a large ligand, or was on Mo or a compound.", "In all 26 whole reactions that were checked against tabulated enthalpies (of metal halides, carbonyls and RuO₄), all four methods put the way from the gaseous precursor to the film too far uphill, by a mean 1.6 to 1.9 eV a molecule (47% to 57% of the mean size). Their spread doesn't show this error, and how it's shared among the steps is unknown.", "That check is of clean faces. Among spectators only two values were checked, water's binding among O on Ru and CO's barrier to burning among O on Rh (with 0.44 of a layer, against the measured 0.5), and the mean absolute error was 0.18 eV (20% of the mean size) in rev-vdW-DF2, 0.33 (37%) in r²SCAN+rVV10, 0.18 (21%) in optB88-vdW and 0.27 (30%) in RPBE. These are too few for a pass.", "A lower arrangement may exist. A fragment that is no step's reactant has seldom had such a start.", "Of 161 random states and tops on covered faces, a search twice as long from another seed found one lower by over 0.1 eV for 29 (18%), by 1.12 eV at most, and only a higher one for 25. It found one for 1 of the 2 that had none.", "In 14 random cases with no spin in the narrower cells, VASP's r²SCAN+rVV10 gave the saddles' heights over their two ends within 0.008 eV of this program's on average (1.0% of their mean size), and 0.04 eV at worst."], "search": "The learned potential PET-MAD relaxed 56 starts, and then 32 changes to the lowest. The starts brought the free molecule down onto the layer or into a hole in it, or took its poses from the clean face, so a lower form may lie behind a barrier. Another learned potential relaxed the lowest again. DFT relaxed 2 of the proposed structures.", "reaction": "RhF6(g) → RhF6*", "its_energy_eV": {"covered": {"rev-vdW-DF2": -2.42, "r²SCAN+rVV10": -3.03, "optB88-vdW": -2.65, "RPBE": -1.13, "range": "1.90 eV, 82% of their mean size (0.61 eV without RPBE)", "signs": "agree"}, "clean": {"rev-vdW-DF2": -4.08, "r²SCAN+rVV10": -4.72, "optB88-vdW": -4.31, "RPBE": -3.06}}, "rise_from_the_clean_face_eV": {"rev-vdW-DF2": 1.66, "r²SCAN+rVV10": 1.69, "optB88-vdW": 1.66, "RPBE": 1.93, "range": "0.27 eV, 16% of their mean size (0.03 eV without RPBE)", "signs": "agree"}, "in_rev-vdW-DF2": {"bonded": "F to 1 Rh (×3)", "bonded_on_the_clean_face": "F to 1 Rh (×3)", "bonds_to_the_slab_Å": {"F2–Rh(s)": [2.08], "F5–Rh(s)": [2.07], "F7–Rh(s)": [2.07]}, "own_bonds_Å": {"Rh1–F2": 2.0, "Rh1–F3": 1.86, "Rh1–F4": 1.86, "Rh1–F5": 2.0, "Rh1–F6": 1.86, "Rh1–F7": 2.0}, "bader_charge_e": -1.11, "bader_charges_e": {"Rh1": 1.94, "F2": -0.57, "F3": -0.44, "F4": -0.44, "F5": -0.57, "F6": -0.44, "F7": -0.57}, "work_function_eV": {"the_layer_alone": 6.58, "with_it": 8.05}, "moment_of_the_cell_μB": 1.17, "wavenumbers_cm-1": "46 47 71 108 113 113 184 192 192 213 214 253 323 336 337 426 426 437 618 618 644", "to_the_nearest_spectators_Å": ["F7–O(l) 2.97", "F5–O(l) 2.97", "F2–O(l) 2.98"], "structure_Å": "Rh1 0.00 0.00 3.08; F2 1.39 -0.80 1.88; F3 0.00 -1.55 4.09; F4 1.34 0.78 4.09; F5 -1.39 -0.80 1.87; F6 -1.35 0.78 4.09; F7 0.00 1.60 1.87; Rh(s) 1.34 -0.77 -0.20; Rh(s) -1.33 -0.77 -0.20; Rh(s) 0.00 1.53 -0.20; O(l) 2.52 3.00 1.15; O(l) -1.34 -3.68 1.15; O(l) 1.35 -3.69 1.14"}, "notes_on_the_results": {"doubts": ["RhF6* has a moment, but r²SCAN+rVV10 would make the whole slab a magnet. So that method ran without spin, and its energy includes rev-vdW-DF2's change with spin, of -0.09 eV.", "RhF6* on the clean face has a moment, but r²SCAN+rVV10 would make the whole slab a magnet. So that method ran without spin, and its energy includes rev-vdW-DF2's change with spin, of -0.07 eV."]}, "run_times": ["a search for a fragment's layers with the learned potential PET-MAD (84 atoms): 712 s on 16 vCPUs (AMD EPYC).", "anneals by molecular dynamics, and relaxations with a learned potential, and not DFT (74 atoms): 93 s on one shared H100.", "relaxations with a learned potential, and not DFT, 2 runs (74 to 81 atoms): 1 to 2 s each on one shared H100.", "rev-vdW-DF2 relaxation of a slab in our DFT code, 7 runs (74 to 81 atoms): 32 to 252 s each on 16 vCPUs (AMD EPYC).", "rev-vdW-DF2 single point on a slab in our DFT code, with a search for lower electronic states, 5 runs (74 to 81 atoms): 20 to 326 s each on 16 vCPUs (AMD EPYC).", "a search for a fragment's poses with the learned potential PET-MAD (71 atoms): 843 s on 16 vCPUs (AMD EPYC).", "a search for a fragment's poses among spectators with the learned potential PET-MAD (81 atoms): 187 s on 16 vCPUs (AMD EPYC).", "r²SCAN+rVV10 single point on a slab in our DFT code, with a search for lower electronic states, 2 runs (74 to 81 atoms): 158 to 164 s each on 16 vCPUs (AMD EPYC).", "optB88-vdW single point on a slab in our DFT code, with a search for lower electronic states, 2 runs (74 to 81 atoms): 47 to 824 s each on 16 vCPUs (AMD EPYC, Intel Xeon).", "RPBE single point on a slab in our DFT code, with a search for lower electronic states, 2 runs (74 to 81 atoms): 31 to 192 s each on 16 vCPUs (AMD EPYC).", "rev-vdW-DF2 force constants of an adsorbate by finite differences in our DFT code, 2 runs (81 atoms): 1,151 to 1,620 s each on 16 vCPUs (Intel Xeon)."]}